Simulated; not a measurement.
{"formula": "AgTa(PO4)2", "space_group": "C2/m", "property": "Bader charges", "method": {"name": "r²SCAN, with Bader's analysis of the density", "program": "our DFT code", "known_error": "In our tests on over 100 crystals, our DFT code's and VASP's mean charges of an element differed by 0.01 e in the median, and by about 0.3 e at most, in perchlorates, where our DFT code's match a calculation with all the electrons."}, "notes": ["A Bader charge is not an oxidation state: in a salt it's usually smaller, and in an alloy it also counts how the atoms share the space.", "Our own script averages the atoms' charges, and gives any maximum of the density on a bond between two like atoms of a non-metal or metalloid to those atoms.", "The values leave out spin–orbit coupling.", "The remaining notes are on the crystal's structure and ground state.", "r²SCAN puts Cu's and Ag's filled d levels too high, so such a compound's gap is typically 0.8 to 1.5 eV too narrow, and can close.", "With spin–orbit coupling a gap in r²SCAN is usually too narrow, so it needn't be nearer the real one than the gap without."], "structure": {"cell": {"a": 8.653, "b": 5.262, "c": 8.106, "beta": 99.32}, "sites": [["Ag", "2a", 0, 0, 0], ["Ta", "2c", 0, 0, 0.5], ["P", "4i", 0.3159, 0, 0.2907], ["O", "4i", 0.1984, 0, 0.417], ["O", "4i", 0.239, 0, 0.1135], ["O", "8j", 0.0778, 0.2643, 0.6653]], "relaxed_in": "r²SCAN", "starting_structure": "a calculated one from the Alexandria database"}, "values": {"mean_charges_e": {"Ag": 0.73, "Ta": 3.17, "P": 3.9, "O": -1.46}, "mean_basin_volumes_Å3": {"Ag": 25.8, "Ta": 8.8, "P": 2.8, "O": 16.2}}, "ground_state": {"method": "r²SCAN", "program": "our DFT code", "energy_above_hull_meV_per_atom": 13, "magnetic_order": "none"}, "notes_on_the_results": {"notes": ["The basins leave out 7% of the cell, where the density is under 0.001 electrons per bohr³."]}, "run_times": {"this_property": ["Our DFT code, r²SCAN single point with Bader charges (12 atoms, 240 k-points): 32 s on 4 vCPUs (AMD EPYC)."]}}